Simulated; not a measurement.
{"formula": "SbS2", "space_group": "C2/m", "property": "lattice thermal conductivity", "of": {"temperature_K": 300}, "method": {"name": "harmonic phonons by finite displacements in r²SCAN+rVV10", "program": "Our DFT code for the forces and phonopy 4.13 for the interpolation, with our own scripts for the force constants and sums", "known_error": "In our tests of r²SCAN, 11 of 136 crystals with a measured structure had an imaginary mode, and in 7 crystals whose lowest mode was at 20i to 73i cm⁻¹, VASP's lay within 9 cm⁻¹ of it."}, "notes": ["Wavevectors q are in the reciprocal axes of the conventional cell.", "The values leave out spin–orbit coupling.", "The remaining notes are on the crystal's structure and ground state.", "Without spin–orbit coupling, a narrow gap in r²SCAN+rVV10 of a compound of Sb, Te, Hg or Tl can be too wide as well as too narrow."], "structure": {"cell": {"a": 13.69, "b": 3.926, "c": 5.507, "beta": 109.3}, "sites": [["Sb", "4i", 0.1413, 0, 0.2554], ["S", "4i", 0.2185, 0, 0.7258], ["S", "4i", 0.4944, 0, 0.6824]], "relaxed_in": "r²SCAN+rVV10", "starting_structure": "a calculated one from the Alexandria database"}, "values": {"conductivity_W_per_m_K": null}, "ground_state": {"method": "r²SCAN+rVV10", "program": "our DFT code", "energy_above_hull_meV_per_atom": 27, "magnetic_order": "none"}, "notes_on_the_results": {"notes": ["No conductivity was calculated, since the Boltzmann equation needs every phonon to be real.", "There are imaginary modes at 2 of the 6 wavevectors that were calculated. The lowest calculated mode is 41i cm⁻¹ at q = (1/2, 1/2, 1/2). It has 88% of its kinetic energy on Sb and 12% on S, and moves the atoms mostly along a. Sb moves furthest. So the crystal would distort at 0 K, unless zero-point motion prevents it. Heat can make such a structure stable, which harmonic phonons can't show.", "The remaining notes are on the crystal's structure and ground state.", "Another structure of this formula, one built by analogy with a form of BiS₂, in space group C2/m too but with its atoms arranged differently, lies 20 meV per atom below the crystal."]}, "run_times": {"this_property": ["Our DFT code, r²SCAN+rVV10 single point, 13 runs (6 atoms, 192 k-points): 14 to 23 s each on 4 vCPUs (AMD EPYC), summing to 3.7 min.", "Our DFT code, r²SCAN+rVV10 single point, 36 runs (12 atoms, 96 k-points): 7 to 18 s each on 16 vCPUs, summing to 6.4 min.", "Our DFT code, r²SCAN DFPT permittivity and Born charges with their ground state (6 atoms, 200 k-points, 968-point k-mesh for the density and further k-points of its own for the field's response): 39 s on 16 vCPUs (AMD EPYC).", "phonopy, phonon spectrum and thermal properties from given force constants (6 atoms): 2 s on 4 vCPUs (Intel Xeon).", "phonopy, phonon density of states from given force constants (6 atoms): 2 s on 4 vCPUs (Intel Xeon).", "Together these used 2.1 vCPU-hours."]}}